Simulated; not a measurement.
{"formula": "Y2CuGe4O12", "space_group": "P-1", "property": "lattice thermal conductivity", "of": {"temperature_K": 300}, "method": {"name": "the phonons' Boltzmann equation with three-phonon, four-phonon and isotope scattering but none by spins, and wave-like tunnelling between branches, on forces from r²SCAN", "program": "The DFT code, phono3py 4.13 and FourPhonon 1.3, with our own scripts for the force constants", "known_error": "In our test of r²SCAN near 300 K on 44 crystals that are bonded in three dimensions, it lay typically 13% above single crystals' measured values and 50% above polycrystals', and one in ten was off by a factor of 2. None of those was a metal or a magnet, or held hydrogen."}, "notes": ["The crystal is taken as perfectly ordered, and any mixing of its elements on one kind of site, as in a solid solution, would usually lower the conductivity, and greatly if their masses differ widely.", "The conductivity is a mean over directions, for the perfect lattice as it is at 0 K, whether or not that survives to this temperature.", "The force constants were fitted to the forces in 142 randomly displaced supercells, with Born charges found by perturbation theory with PBEsol+U, on the crystal as relaxed in that, with a U of 7 eV on Cu.", "The forces are those of the ferromagnetic state that was calculated, at 0 K. Heat that the spins carry is left out, and so is their scattering of phonons. That scattering would lower the lattice's part, above all where the spins are disordered. In our test at 300 K, MnF₂, MnO and MnTe, and NiO and Fe₂O₃ with a U, came out at 0.7 to 1.4 times their measured conductivities, but Cr₂O₃ at 3.4 times.", "The strongest bonds set the cubic forces' share, which says little of a loosely held atom.", "The carriers' medians are weighted by the heat that each mode carries, and that of the free path needn't be the product of the other two. These medians follow whichever modes still carry the heat, so more scattering can raise them.", "Branches are counted from the lowest at each wavevector.", "The phonons' mesh has 315 wavevectors, and a listed mode's share of the heat is that of all its equivalent wavevectors together. The modes nearest Γ also stand for the longer waves that the mesh misses, so their shares, and those of the lowest frequencies, depend on the mesh. The four-phonon rates are sampled at random, so the lifetime and share of a mode that is scattered mostly that way can be far off.", "Tunnelling between branches is in the conductivity, and is left out of the shares of the heat and of the medians.", "An element's sites are numbered in the order in which the structure lists them.", "The heat capacity and the diffusivity too are the vibrations' alone.", "Wavevectors q are in the reciprocal axes of the conventional cell.", "The remaining notes are on the crystal's structure and ground state.", "r²SCAN can choose the wrong magnetic order, or give one to a crystal that really has none."], "caution": "The crystal's structure or ground state is in some doubt; see the notes after the results.", "structure": {"cell": {"a": 4.921, "b": 7.207, "c": 7.931, "alpha": 66.37, "beta": 87.04, "gamma": 77.26}, "sites": [["Y", "2i", 0.0462, 0.7693, 0.4522], ["Cu", "1a", 0, 0, 0], ["Ge", "2i", 0.4201, 0.3829, 0.7954], ["Ge", "2i", 0.4597, 0.1673, 0.2221], ["O", "2i", 0.2168, 0.4232, 0.6074], ["O", "2i", 0.2272, 0.0656, 0.388], ["O", "2i", 0.2532, 0.7743, 0.1916], ["O", "2i", 0.2483, 0.0067, 0.7982], ["O", "2i", 0.2654, 0.3049, 0.0102], ["O", "2i", 0.4163, 0.6551, 0.7142]], "relaxed_in": "r²SCAN", "starting_structure": "a calculated one from the Open Quantum Materials Database"}, "values": {"conductivity_W_per_m_K": 4.1, "conductivity_by_axis_W_per_m_K": {"a": 4.0, "b": 3.9, "c": 3.8}, "principal_conductivities_W_per_m_K": [3.3, 4.1, 4.7], "isotopically_pure_conductivity_W_per_m_K": 4.1, "conductivity_in_100_nm_grains_W_per_m_K": 3.0, "conductivity_by_axis_within_one_100_nm_grain_W_per_m_K": {"a": 3.0, "b": 2.9, "c": 2.9}, "frequency_below_which_heat_is_carried_in_100_nm_grains_cm-1": {"50%": 73, "90%": 247}, "percent_of_heat_by_the_lowest_three_branches_in_100_nm_grains": 58, "lattice_thermal_diffusivity_mm2_per_s": 1.8, "isochoric_heat_capacity_MJ_per_m3_K": 2.31, "heat_carriers": {"median_free_path_nm": 25, "median_speed_km_per_s": 2.9, "median_lifetime_ps": 7.5, "percent_of_heat_capacity_that_carries_half_the_heat": 0.83}, "frequency_below_which_heat_is_carried_cm-1": {"50%": 56, "90%": 214}, "percent_of_heat_by_frequency_cm-1": {"0 to 50": 45, "50 to 100": 27, "100 to 150": 10, "150 to 200": 6, "200 to 250": 5, "250 to 300": 3, "over 300": 4}, "percent_of_heat_by_branch": {"1": 21, "2": 30, "3": 18, "4": 3, "5": 3, "6": 2, "7 to 57": 23}, "modes_that_carry_the_most_heat": [{"branch": 3, "at": "q = (1/9, 0, 0)", "equivalent_wavevectors": 2, "frequency_cm-1": 44, "speed_km_per_s": 5.7, "lifetime_ps": 26, "percent_of_heat": 4.3}, {"branch": 3, "at": "q = (0, 1/7, 0)", "equivalent_wavevectors": 2, "frequency_cm-1": 48, "speed_km_per_s": 6.3, "lifetime_ps": 21, "percent_of_heat": 3.9}, {"branch": 2, "at": "q = (0, 0, 1/5)", "equivalent_wavevectors": 2, "frequency_cm-1": 32, "speed_km_per_s": 3.4, "lifetime_ps": 40, "percent_of_heat": 2.7}, {"branch": 3, "at": "q = (0, 1/7, 1/5)", "equivalent_wavevectors": 2, "frequency_cm-1": 49, "speed_km_per_s": 5.6, "lifetime_ps": 14, "percent_of_heat": 2.4}, {"branch": 2, "at": "q = (1/9, 0, 0)", "equivalent_wavevectors": 2, "frequency_cm-1": 27, "speed_km_per_s": 3.5, "lifetime_ps": 36, "percent_of_heat": 2.3}, {"branch": 2, "at": "q = (0, 1/7, 0)", "equivalent_wavevectors": 2, "frequency_cm-1": 27, "speed_km_per_s": 3.6, "lifetime_ps": 36, "percent_of_heat": 2.2}, {"branch": 2, "at": "q = (0, 1/7, 1/5)", "equivalent_wavevectors": 2, "frequency_cm-1": 32, "speed_km_per_s": 3.7, "lifetime_ps": 28, "percent_of_heat": 2.2}, {"branch": 1, "at": "q = (0, 1/7, 0)", "equivalent_wavevectors": 2, "frequency_cm-1": 19, "speed_km_per_s": 2.5, "lifetime_ps": 57, "percent_of_heat": 1.6}], "heat_capacity_weighted_anharmonic_linewidth_percent_of_frequency": 2.1, "cubic_forces_at_classical_thermal_displacements_percent_of_harmonic": 15, "four_phonon_percent_of_heat_carrying_phonons_scattering": 15, "tunnelling_percent_of_conductivity": 11}, "ground_state": {"method": "r²SCAN", "program": "dft", "energy_above_hull_meV_per_atom": 25, "magnetic_order": "ferromagnetic", "kind_of_order_is_decided_in_this_method": false}, "notes_on_the_results": {"notes": ["The direction of the lowest principal value lies 39° from b.", "The conductivity would be 19% higher without four-phonon scattering, and unchanged in the relaxation-time approximation.", "Our own correction for the longest sound waves, which phono3py's mesh samples poorly, gives 14% of the conductivity.", "The grains' walls are taken to scatter every phonon. The conductivity in grains includes 0.46 W/(m K) of tunnelling, which was calculated again with the walls' scattering added to the modes' widths. The values by axis within one grain include tunnelling.", "Tunnelling isn't calculated again for the mean values without four-phonon scattering and with one isotope of each element, but is held at 0.45 W/(m K).", "By the fitted force constants, the lowest optical mode at Γ is 82 cm⁻¹, with 46% of its kinetic energy on Ge (27% on Ge1 and 18% on Ge2), 33% on O and 22% on Y; and the lowest mode of the waves that double the cell, at q = (0, 1/2, 0), is 44 cm⁻¹, with 34% of its kinetic energy on Ge (18% on Ge2 and 16% on Ge1), 27% on O, 26% on Y and 14% on Cu. A mode can be low because its atoms are heavy, so these shares needn't show which atom is held most loosely.", "A separate calculation of its harmonic spectrum, by frozen waves, found no imaginary mode at its own wavevectors.", "The remaining notes are on the crystal's structure and ground state.", "The magnetic order is undecided, since the lowest states are too close to rank with confidence.", "The gap depends on the order: in r²SCAN and on the same k-points, another state, with opposed spins and no net moment, has a gap that is 0.08 eV wider.", "Without a U, the gap in r²SCAN of a compound with moments on an open d shell can be several times too narrow."]}, "run_times": {"this_property": ["Drawing of randomly displaced supercells: 5 s on 4 vCPUs (Intel Xeon).", "r²SCAN single point, 55 runs (spin-polarised): from 15 s (57 atoms, 2×2×2 k-mesh) to 2.1 min (95 atoms, 18 k-points) on 16 vCPUs, summing to 40 min.", "r²SCAN single point, 85 runs (spin-polarised): from 34 s (57 atoms, 2×2×2 k-mesh) to 4.7 min (95 atoms, 6 k-points) on 4 vCPUs, summing to 2.6 h.", "r²SCAN single point, 6 runs (spin-polarised): from 3 s (95 atoms, 4 k-points) to 4 s (95 atoms, 8 k-points) on one H100 GPU, summing to 24 s.", "PBEsol+U single point, 5 runs (19 atoms, spin-polarised): from 13 s (45 k-points) to 90 s (160 k-points) on 4 vCPUs, summing to 2.4 min.", "PBEsol+U search for the lowest filling of the orbitals, 2 runs (19 atoms, 12 k-points, spin-polarised, light settings): 10 to 15 s each on 4 vCPUs.", "PBEsol+U relaxation (19 atoms, 45 k-points, spin-polarised, 7 steps): 5 s on one H100 GPU.", "PBEsol+U single point with band energies, 3 runs (19 atoms, 160 k-points, spin-polarised): from 38 s (bands at 30 k-points) to 2.7 min (bands at 160 k-points) on 4 vCPUs, summing to 4.3 min.", "PBEsol+U DFPT permittivity and Born charges with their ground state (19 atoms, 72 k-points, 288-point k-mesh for the field's response in a reduced basis, spin-polarised): 3.2 min on one H100 GPU.", "phono3py and FourPhonon, phonon Boltzmann transport with three-phonon scattering and randomly sampled four-phonon processes, after a fit of force constants to given forces (19 atoms, 315 three-phonon q-points): 17 min on 16 vCPUs (AMD EPYC).", "Together these used 26 vCPU-hours and 3.6 min of an H100."]}}